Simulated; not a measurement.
{"formula": "Ba2InSe4", "space_group": "P2_1/m", "property": "plasma frequency and Fermi velocity", "method": {"name": "r²SCAN+rVV10", "program": "The DFT code and BoltzTraP2 26.3.1", "known_error": "In our tests on 28 metals, its plasma frequencies missed the measured ones by 13% in the median and were mostly too high, most of all in the magnets Fe and FeSn, at 1.7 and 2.6 times the measured."}, "notes": ["BoltzTraP2 interpolated the bands from 352 irreducible k-points. The sums over the Fermi surface are at 300 K, without spin–orbit coupling. The plasma frequency is Drude's, unscreened. All electrons are taken to have one mean free path λ, which isn't calculated. Correlations that make electrons heavier are left out."], "caution": "Some of these results are doubtful; see the notes after them.", "structure": {"cell": {"a": 7.746, "b": 6.269, "c": 9.426, "beta": 107.98}, "sites": [["Ba", "2e", 0.2268, 0.25, 0.4371], ["Ba", "2e", 0.2612, 0.25, 0.9352], ["In", "2e", 0.7626, 0.25, 0.8144], ["Se", "2e", 0.9194, 0.25, 0.0938], ["Se", "2e", 0.9277, 0.25, 0.619], ["Se", "4f", 0.4917, 0.5201, 0.7388]], "relaxed_in": "r²SCAN+rVV10", "starting_structure": "a calculated one from the Alexandria database"}, "values": {"plasma_frequency_eV": 2.97, "rms_fermi_velocity_1e5_m_per_s": 12.1, "resistivity_times_mean_free_path_1e-16_ohm_m2": 67.2, "lowest_plasma_frequency_eV": 0.11, "highest_plasma_frequency_eV": 5.14, "resistivity_times_mean_free_path_along_best_axis_1e-16_ohm_m2": 22.4, "resistivity_times_mean_free_path_along_worst_axis_1e-16_ohm_m2": null}, "ground_state": {"method": "r²SCAN+rVV10", "program": "dft", "energy_above_hull_meV_per_atom": 45, "magnetic_order": "none"}, "notes_on_the_results": {"notes": ["The plasma frequency is 5.14 eV along b, 0.15 at 6° from [101] and 0.11 at 18° from [10−1], with a root mean square of 2.97. On their own k-mesh, these sums have 0.072 states per eV and atom at the Fermi level.", "The resistivity times λ is 22.4 × 10⁻¹⁶ Ω m² along b, 27000 at 6° from [101] and 50000 at 18° from [10−1], with a harmonic mean of 67.2. A product of over 999 isn't given as a value, since it is only rough, and the k-mesh's noise can make it far too low.", "A plasma frequency under 0.2 eV may be mostly the k-mesh's noise.", "Its free electrons move almost only along one direction. Such a metal often opens a gap by a Peierls distortion, which needs a larger cell or less symmetry than the relaxation allows.", "The remaining notes are on the crystal's structure and ground state.", "Another structure of this formula, one built by analogy with a form of Ba₂InS₄, in space group P-1, lies 43 meV per atom below the crystal."]}, "run_times": {"this_property": ["r²SCAN+rVV10 single point with band energies, 5 runs (14 atoms, 120 k-points): from 18 s (bands at 56 k-points) to 45 s (bands at 320 k-points) on 16 vCPUs (AMD EPYC), summing to 2.9 min.", "BoltzTraP2, band interpolation and Boltzmann transport, 3 runs (14 atoms, 2 bands): from 2 s (56 irreducible k-points) to 2 s (352 irreducible k-points) on 4 vCPUs (Intel Xeon), summing to 6 s.", "Together these used 47 vCPU-minutes."]}}